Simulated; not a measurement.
{"formula": "KCu3F8", "space_group": "C2/m", "property": "orbital make-up of the electronic states", "method": {"name": "r²SCAN, with Löwdin's projections of the states", "program": "our DFT code", "known_error": "In our tests on 61 crystals, our DFT code and VASP agreed within 0.05 eV on a centre and 1 point on a share nine times in ten, but another choice of orbitals often changes a share by 10 to 60% of itself, and typically moves a centre by 0.1 eV, or by 0.3 for an early metal's d and 0.7 for a metal's p."}, "notes": ["Our DFT code projects the states on free atoms' orbitals, made orthogonal by Löwdin's method, and our own script averages over energy, so counts and shares are approximate.", "A shell's centre is the mean energy of the middle 80% of its filled states, over all its element's atoms, and its marks are the means around their 10% and 90% points. Its count includes its share of the bonds, so a formally empty shell has one too.", "What a shell has below the lowest energy that is counted, as in the 2s bands of N, O and F, is left out, so its count can be short.", "Energies are from the valence-band top, and states are counted down to −12 eV, or −17 for K 3p. A shell may have gaps between its marks, so its centre is a mean and needn't be a level. Weight in a distant band can pull a mark far out, and the centre too.", "The shares of the highest filled and the lowest empty state are means over any states that are degenerate with them. Those within 0.3 eV can differ, since a flatter band nearby can outweigh that state.", "The rest of the states lies in shells that aren't named, such as most elements' outer s, or in no orbital, as between the atoms. Most metals' empty p shells aren't projected on, so their neighbours' counts and shares take in part of that weight.", "The remaining notes are on the crystal's structure and ground state.", "r²SCAN can choose the wrong magnetic order, or give one to a crystal that really has none."], "caution": "The crystal's structure or ground state is in some doubt; see the notes after the results.", "values": {"filled_shells": {"K 3p": {"electrons_per_atom": 6.0, "centre_eV": -10.5, "lower_mark_eV": -10.6, "upper_mark_eV": -10.3}, "Cu 3d": {"electrons_per_atom": 9.0, "centre_eV": -2.55, "lower_mark_eV": -5.6, "upper_mark_eV": -0.7}, "F 2p": {"electrons_per_atom": 5.7, "centre_eV": -3.5, "lower_mark_eV": -5.8, "upper_mark_eV": -1.5}}, "shares_within_0.3_eV_of_the_valence_band_top_percent": {"Cu 3d": 73, "F 2p": 24, "the rest": 3}, "shares_within_0.3_eV_of_the_conduction_band_bottom_percent": {"Cu 3d": 63, "F 2p": 34, "the rest": 3}, "shares_of_the_highest_filled_state_percent": {"Cu 3d": 70, "F 2p": 28, "the rest": 3}, "shares_of_the_lowest_empty_state_percent": {"Cu 3d": 66, "F 2p": 31, "the rest": 3}}, "structure": {"cell": {"a": 8.902, "b": 6.819, "c": 4.965, "beta": 95.61}, "sites": [["K", "2a", 0, 0, 0], ["Cu", "2b", 0, 0.5, 0], ["Cu", "4f", 0.25, 0.25, 0.5], ["F", "4i", 0.1632, 0, 0.5783], ["F", "4i", 0.3245, 0, 0.1791], ["F", "8j", 0.0837, 0.3062, 0.2507]], "relaxed_in": "r²SCAN", "starting_structure": "a calculated one from the Alexandria database"}, "ground_state": {"method": "r²SCAN", "program": "our DFT code", "energy_above_hull_meV_per_atom": 27, "magnetic_order": "antiferromagnetic"}, "notes_on_the_results": {"notes": ["The highest energy at which K 3p holds most of the states is −10.41 eV, and the next band begins 3.25 eV above that.", "The remaining notes are on the crystal's structure and ground state.", "Without a U, the gap in r²SCAN of a compound with moments on an open d shell can be several times too narrow."]}, "run_times": {"this_property": ["Our DFT code, r²SCAN single point with density of states (24 atoms, 5×5×5 k-mesh, 10×10×10 k-mesh for the density of states, spin-polarised): 2.7 min on 16 vCPUs (Intel Xeon)."]}}